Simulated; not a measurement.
{"formula": "Sc5Sn3P", "space_group": "P6_3/mcm", "property": "band gap", "method": {"name": "HSE06, without phonons or spin–orbit coupling", "program": "dft", "known_error": "In our tests HSE06 closed several narrow gaps, of up to 0.3 eV, and an optical one of 0.75 eV. A zero can also be false where the real crystal has a lower symmetry."}, "caution": "The crystal's structure or ground state is in some doubt; see the notes after the results.", "structure": {"cell": {"a": 8.566, "c": 6.225}, "sites": [["Sc", "4d", "1/3", "2/3", 0], ["Sc", "6g", 0.24, 0, 0.25], ["Sn", "6g", 0.5995, 0, 0.25], ["P", "2b", 0, 0, 0]], "relaxed_in": "r²SCAN", "starting_structure": "a guess, made by putting other elements into another crystal's structure, and relaxing or resizing it with learned potentials"}, "values": {"band_gap_eV": 0.0, "sizes_of_the_largest_moments_within_atomic_spheres_μB": {"Sc": 0.21}}, "ground_state": {"method": "r²SCAN", "program": "dft", "energy_above_hull_meV_per_atom": 0, "band_gap_eV": 0.0, "band_gap_with_spin_orbit_eV": 0.0, "magnetic_order": "antiferromagnetic", "kind_of_order_is_decided_in_this_method": false}, "notes_on_the_results": {"notes": ["The remaining notes are on the crystal's structure and ground state.", "The magnetic order is undecided, since the lowest states are too close to rank with confidence. Only some starts reach its moments, and DFT often gives such a metal moments that the real one lacks, so this one's may not be real."]}, "run_times": {"this_property": ["HSE06 single point with band energies (18 atoms, 80 k-points, bands at 8 k-points, spin-polarised): 2.9 min on 32 vCPUs (AMD EPYC)."]}}